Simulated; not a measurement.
{"formula": "Na2O", "space_group": "Fm-3m", "property": "relaxed structure and ground state", "method": {"name": "PBE+D3", "program": "dft", "in_general": "The crystal is relaxed with density functional theory in a plane-wave PAW code, using PBE+D3, with spin. That is PBE, a GGA functional, with the D3(BJ) correction for dispersion forces. DFT starts from a learned potential's guess (PET-MAD or PET-OMat) where that lies near the starting structure, and from the starting structure too where the guess goes far. A few collinear magnetic orders are tried wherever a moment survives, and the relaxation keeps the starting symmetry unless such an order lowers it. All this is at 0 K, for perfectly ordered crystals, without zero-point energy, spin–orbit coupling or a Hubbard U."}, "values": {"volume_Å3_per_atom": 13.77, "density_g_per_cm3": 2.49, "formation_energy_eV_per_atom": -1.325, "band_gap_eV": 2.11, "least_direct_gap_eV": 2.11, "magnetic_order": "none"}, "structure": {"cell": {"a": 5.488}, "sites": [["Na", "8c", 0.25, 0.25, 0.25], ["O", "4a", 0, 0, 0]], "relaxed_in": "PBE+D3", "starting_structure": "a measured one from the Crystallography Open Database", "before_relaxation": {"space_group": "Fm-3m", "cell": {"a": 5.55}, "sites": [["Na", "8c", 0.25, 0.25, 0.25], ["O", "4a", 0, 0, 0]]}}, "measured": ["Measured at an unlisted temperature: a = 5.550 Å (Zintl et al., Zeitschrift für Elektrochemie und angewandte physikalische Chemie 40, 588, 1934; COD 1010876). Cells that old were often given in kX units, and so may be 0.2% too short. The relaxed volume is 3.3% smaller."], "notes_on_the_results": {"notes": ["Relaxed Na₂O: space group Fm-3m, 3 atoms in the primitive cell, 13.77 Å³ per atom, 2.49 g/cm³", "Neighbours: Na has 4 O at 2.38 Å [NaO₄ tetrahedron]. O has 8 Na at 2.38 Å [ONa₈ cube]. The shortest Na–Na distance is 2.74 Å.", "Formation energy: −1.325 eV per atom, from bcc Na (space group Im-3m) and O₂ molecules.", "Magnetism: no moments survive from a start with parallel spins.", "Band gap (PBE+D3): 2.11 eV, direct, at Γ. The valence bands are as high at a point near k = (0.25, 0.25, 0), to within 0.01 eV. Here k is in the reciprocal axes of the conventional cell."]}, "run_times": {"this_calculation": ["PBE+D3 single point, 2 runs (3 atoms): 4 s (6×6×6 k-mesh, spin-polarised) and 4 s (1,024 k-points) on 4 vCPUs.", "PBE+D3 relaxation (3 atoms, 6×6×6 k-mesh, 2 steps): 3 s on 4 vCPUs (Intel Xeon).", "PBE+D3 single point with band energies, 2 runs (3 atoms, 6×6×6 k-mesh): 3 s (bands at 9 k-points) and 4 s (bands at 69 k-points) on 4 vCPUs.", "s-dftd3, D3 dispersion energies at several volumes (3 atoms): 1 s on 4 vCPUs (AMD EPYC).", "Together these used 76 vCPU-seconds."]}}